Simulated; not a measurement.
{"material": "amorphous SiO₂/largely crystalline HfO₂ with an oxide layer of 50% Tm and 50% Y", "family": "dipole layers between amorphous silica and largely crystalline hafnia", "design": {"dopant": "Y", "codopant": "Tm", "share": 50}, "added_cations_1e14_per_cm2": {"Tm": 3.63, "Y": 3.63}, "method": "Learned potentials made this structure. NEP89 quenched the two films, and PET-MAD relaxed them, and then, with every mass set to 25 u, melted the middle of the stack at 5000 K, held it at 3200 K for 4.5 ps, cooled it to 1400 K in 9 ps and then to 100 K, and relaxed it. r²SCAN in our DFT code at 500 eV (PAW, Γ point, dipole correction) then relaxed it for up to 12 steps, towards 0.12 eV/Å. Atoms tagged 0 stayed where the potentials put them, and those tagged 2 moved as one body. The undoped stacks' and crystalline oxides' values were calculated beforehand in our DFT code, with the same PAW files. A threshold shift is the vacuum step of a blank, which is the same stack with a layer of HfO₂, less this stack's. The learned potential is poor for open 4f shells, so it melted Lu in place of Tm, and only the DFT relaxation tells the two apart. There Tm is trivalent, with its 4f electrons held in the core, so their levels are left out of the gap.", "check_against_measurements": "This method missed its check: for six elements, differences between mean shifts were 0.32 V off, where 0.25 was allowed and predicting no change gives 0.44. That supports a large change's direction, and not its size. The other quantities are unchecked. No measured shift was compared for Tm. Measured with Y alone, in other stacks: −0.14 V for 0.1 nm of its oxide, and −0.22 V for 0.7 nm (Zheng et al., IEEE Transactions on Electron Devices, 2022).", "limits": "There is no silicon channel, gate metal or fixed charge, and the layer was put at the interface by hand. The potentials have no explicit long-range electrostatics. PET-MAD's energies favour large dipoles more than r²SCAN's do, so it probably exaggerates differences between layers. The slab's free faces can set its gap. The melt's height is fixed by an assumed volume for each oxide, which the added thickness mostly repeats.", "note": "This is one small glass. Its step scatters from glass to glass by 0.6 to 1.2 V, depending on the layer, so only the mean of many is a prediction. A state's shares are as our DFT code divides it among the atoms, and another division would give other shares.", "caution": "Some of these results are doubtful; see the notes after them.", "zero_of_the_shifts": "The blank only adds HfO₂ to HfO₂, which should shift nothing, yet its vacuum step lies 0.26 ± 0.05 V from that of the stack with no layer, for an unknown cause. So the zero of these shifts is unsure by about that much, and those from the blank were mostly more negative than the measured ones.", "threshold_shift_of_all_cells_V": {"mean": -0.305, "standard_error": 0.077, "cells": 127, "mean_from_the_stack_with_no_layer": -0.043}, "r2SCAN": {"vacuum_step_hafnia_less_silica_eV": -1.427, "slab_gap_eV": 3.732, "highest_filled_state_shares": {"O": 0.95, "Si": 0.0, "Hf": 0.03, "Y": 0.01, "Tm": 0.02}, "lowest_empty_state_shares": {"O": 0.4, "Si": 0.0, "Hf": 0.6, "Y": 0.0, "Tm": 0.0}, "threshold_shift_V": -0.213, "largest_force_left_eV_per_angstrom": 1.945, "dopants": {"Tm": {"effective_coordination_number": 5.33, "oxygen_bond_angstrom": 2.211, "share_of_its_oxygens_on_Si": 0.29, "share_of_its_oxygens_on_Hf": 0.76}, "Y": {"effective_coordination_number": 5.5, "oxygen_bond_angstrom": 2.271, "share_of_its_oxygens_on_Si": 0.35, "share_of_its_oxygens_on_Hf": 0.75}}, "Si_O_Si_bridges": 42, "oxygens_on_one_Si": 12, "O_O_bonds": 0}, "HSE06_on_that_structure": {"vacuum_step_hafnia_less_silica_eV": -1.531, "slab_gap_eV": 4.768}, "structure_from_the_learned_potentials": {"cell_angstrom": [10.5, 10.5, 29.0], "elements": "O O Si O Si O Si O O O O Si O Si O O Si O O O O O O Si O O O O Si O O O Si Si Si O O Si O O Si O Si O O Si Si O O Si O Si Si O Si Si O O O O O O O O O O O Si O O Si Si O O Hf Hf O O O Hf Hf O O O O Hf Hf O Hf O Hf Hf O O O O O O O Hf Hf O O O O O O O O O Hf Hf O O O Hf Hf O O Hf O Hf O O O O Hf O Hf Hf O Hf Hf O O O O O Hf O Hf O O O Y O O O O Y O Tm Y Tm O O Tm Tm O O O Y O O", "tags": "00001100111011010101000000110000100001011011001110101111010001100100101011122122111212212221211121221111211112211212122221222111222112221212122111111111111111111111", "positions_angstrom": [[2.664, 7.051, 7.438], [5.564, 3.476, 7.91], [6.219, 0.589, 6.94], [2.446, 10.055, 8.85], [4.607, 4.24, 11.78], [5.847, 0.463, 10.308], [6.163, 3.412, 6.409], [1.375, 8.033, 5.405], [5.808, 0.144, 13.006], [6.558, 6.75, 9.991], [8.855, 6.517, 14.142], [8.824, 4.387, 7.227], [4.83, 5.875, 11.766], [7.467, 3.285, 12.06], [7.292, 1.156, 8.052], [8.292, 4.712, 12.071], [5.41, 6.345, 5.916], [3.964, 7.201, 9.73], [6.736, 7.254, 5.606], [10.254, 0.736, 12.502], [0.376, 8.959, 7.657], [8.032, 5.595, 7.907], [9.531, 3.603, 8.467], [0.558, 3.048, 8.489], [3.46, 4.846, 8.488], [6.916, 9.828, 6.205], [5.917, 3.607, 12.524], [7.417, 2.622, 10.542], [0.179, 8.973, 6.058], [4.008, 6.889, 5.222], [3.392, 2.081, 8.51], [5.607, 4.732, 5.592], [9.388, 5.566, 12.94], [7.649, 8.38, 6.397], [3.836, 6.4, 8.365], [9.908, 4.815, 6.086], [5.872, 1.86, 5.942], [3.777, 8.452, 16.587], [5.21, 6.528, 7.514], [0.984, 7.974, 10.016], [9.694, 10.35, 11.271], [7.77, 8.082, 8.007], [5.191, 7.144, 10.798], [9.138, 6.864, 9.851], [9.162, 8.438, 5.759], [3.307, 0.58, 7.887], [7.809, 6.794, 8.965], [10.304, 5.011, 18.045], [10.275, 4.471, 13.776], [0.934, 4.253, 5.981], [10.467, 6.343, 11.977], [4.21, 3.451, 8.773], [7.214, 1.172, 9.774], [3.549, 0.28, 11.62], [1.042, 9.322, 9.096], [5.081, 10.26, 11.615], [0.987, 2.714, 5.359], [4.612, 3.521, 10.326], [1.383, 4.032, 7.51], [1.86, 5.415, 5.348], [4.829, 0.07, 7.636], [1.099, 2.874, 9.984], [8.417, 0.276, 10.402], [2.594, 0.757, 6.432], [7.766, 3.491, 6.428], [8.069, 2.294, 13.2], [0.278, 0.039, 5.552], [2.464, 6.873, 5.818], [5.249, 8.6, 11.473], [0.528, 1.597, 7.741], [10.185, 7.487, 10.878], [1.073, 1.298, 6.211], [2.39, 8.444, 17.507], [4.925, 5.528, 18.079], [9.004, 5.194, 19.643], [2.53, 8.652, 23.358], [1.059, 8.656, 21.964], [10.293, 10.334, 20.012], [9.03, 8.664, 21.757], [2.531, 1.651, 23.357], [6.649, 6.711, 18.082], [7.793, 10.28, 19.856], [7.757, 6.926, 19.716], [1.384, 10.404, 23.778], [0.826, 0.369, 15.937], [2.53, 5.149, 23.355], [10.447, 3.402, 22.242], [0.236, 6.815, 16.172], [7.784, 5.154, 23.342], [3.828, 6.901, 23.728], [5.193, 6.903, 22.252], [1.1, 3.353, 17.926], [3.827, 10.402, 23.733], [4.857, 3.478, 20.115], [3.967, 7.08, 15.744], [2.264, 3.585, 19.587], [9.03, 1.653, 21.76], [7.942, 6.49, 16.6], [1.062, 5.151, 21.959], [5.191, 10.403, 22.254], [3.683, 5.144, 19.654], [5.928, 4.399, 15.974], [2.392, 10.186, 19.495], [2.448, 6.896, 19.614], [3.776, 8.657, 21.772], [3.883, 9.853, 15.843], [10.276, 6.886, 19.905], [3.342, 3.542, 15.411], [2.452, 1.656, 17.659], [6.306, 8.654, 21.958], [5.194, 3.402, 22.252], [4.137, 5.147, 16.274], [9.839, 3.382, 20.123], [6.308, 1.651, 21.965], [0.644, 3.302, 15.932], [10.449, 6.903, 22.24], [1.004, 10.428, 18.092], [9.081, 6.906, 23.71], [6.638, 10.401, 23.776], [7.783, 8.654, 23.344], [9.034, 5.155, 21.757], [1.021, 6.822, 18.062], [1.383, 3.403, 23.778], [9.079, 10.406, 23.72], [3.78, 1.65, 21.771], [7.378, 1.936, 18.632], [3.68, 8.551, 19.643], [10.289, 8.726, 17.937], [7.785, 1.652, 23.348], [10.445, 10.406, 22.245], [3.828, 3.398, 23.728], [7.011, 3.109, 17.0], [8.984, 1.489, 19.701], [6.308, 5.154, 21.958], [6.639, 3.406, 23.773], [1.386, 6.9, 23.773], [4.964, 6.953, 20.17], [9.078, 3.404, 23.713], [8.913, 8.666, 19.548], [3.78, 5.149, 21.771], [10.123, 1.459, 14.716], [1.062, 1.654, 21.963], [6.64, 6.905, 23.771], [4.946, 10.343, 19.949], [3.552, 1.728, 19.65], [6.023, 1.408, 16.388], [8.555, 2.818, 15.827], [7.514, 4.687, 18.412], [9.568, 8.777, 11.666], [6.344, 10.427, 18.217], [0.427, 10.443, 10.161], [9.077, 8.172, 15.902], [1.833, 1.528, 11.49], [9.497, 5.034, 15.79], [8.756, 10.431, 14.998], [10.385, 1.654, 18.216], [1.822, 3.971, 14.022], [6.969, 0.988, 14.422], [4.928, 8.421, 17.844], [7.636, 8.701, 17.78], [2.388, 5.186, 17.552], [2.912, 1.271, 15.539], [1.541, 1.922, 13.8], [3.186, 3.835, 12.434]]}, "structure_after_r2SCAN": {"cell_angstrom": [10.5, 10.5, 29.0], "elements": "O O Si O Si O Si O O O O Si O Si O O Si O O O O O O Si O O O O Si O O O Si Si Si O O Si O O Si O Si O O Si Si O O Si O Si Si O Si Si O O O O O O O O O O O Si O O Si Si O O Hf Hf O O O Hf Hf O O O O Hf Hf O Hf O Hf Hf O O O O O O O Hf Hf O O O O O O O O O Hf Hf O O O Hf Hf O O Hf O Hf O O O O Hf O Hf Hf O Hf Hf O O O O O Hf O Hf O O O Y O O O O Y O Tm Y Tm O O Tm Tm O O O Y O O", "tags": "00001100111011010101000000110000100001011011001110101111010001100100101011122122111212212221211121221111211112211212122221222111222112221212122111111111111111111111", "positions_angstrom": [[2.664, 7.051, 7.438], [5.564, 3.476, 7.91], [6.219, 0.589, 6.94], [2.446, 10.055, 8.85], [4.906, 4.371, 11.752], [5.805, 0.497, 10.294], [6.163, 3.412, 6.409], [1.375, 8.033, 5.405], [5.643, 0.316, 13.045], [6.768, 6.772, 10.028], [9.155, 6.016, 13.493], [8.824, 4.387, 7.227], [4.926, 5.986, 11.65], [7.783, 3.218, 11.656], [7.292, 1.156, 8.052], [8.82, 4.442, 11.358], [5.41, 6.345, 5.916], [4.124, 7.304, 9.656], [6.736, 7.254, 5.606], [10.32, 0.331, 12.38], [0.376, 8.959, 7.657], [8.032, 5.595, 7.907], [9.531, 3.603, 8.467], [0.558, 3.048, 8.489], [3.46, 4.846, 8.488], [6.916, 9.828, 6.205], [6.382, 3.876, 12.155], [7.524, 2.522, 10.205], [0.179, 8.973, 6.058], [4.008, 6.889, 5.222], [3.392, 2.081, 8.51], [5.607, 4.732, 5.592], [9.872, 5.116, 12.386], [7.649, 8.38, 6.397], [3.836, 6.4, 8.365], [9.908, 4.815, 6.086], [5.872, 1.86, 5.942], [4.509, 7.486, 15.648], [5.21, 6.528, 7.514], [1.248, 7.893, 9.928], [9.634, 10.025, 11.172], [7.77, 8.082, 8.007], [5.364, 7.221, 10.72], [9.408, 6.796, 9.591], [9.162, 8.438, 5.759], [3.307, 0.58, 7.887], [7.946, 6.797, 8.944], [10.942, 4.087, 17.137], [10.645, 3.92, 13.147], [0.934, 4.253, 5.981], [10.958, 6.042, 11.568], [4.21, 3.451, 8.773], [7.224, 1.028, 9.711], [3.544, -0.032, 11.618], [1.098, 9.216, 9.03], [5.141, 10.234, 11.595], [0.987, 2.714, 5.359], [4.445, 3.53, 10.401], [1.383, 4.032, 7.51], [1.86, 5.415, 5.348], [4.829, 0.07, 7.636], [1.127, 2.819, 9.964], [8.288, 0.02, 10.445], [2.594, 0.757, 6.432], [7.766, 3.491, 6.428], [8.255, 2.162, 12.749], [0.278, 0.039, 5.552], [2.464, 6.873, 5.818], [5.524, 8.635, 11.46], [0.528, 1.597, 7.741], [10.451, 7.27, 10.688], [1.073, 1.298, 6.211], [3.083, 7.471, 16.532], [5.7, 4.332, 16.979], [9.813, 4.307, 18.743], [3.5, 7.638, 22.342], [2.03, 7.641, 20.948], [11.222, 9.378, 19.03], [10.0, 7.649, 20.741], [3.502, 0.636, 22.341], [7.241, 5.879, 17.467], [8.692, 9.33, 18.962], [8.647, 6.045, 18.931], [2.354, 9.39, 22.762], [1.565, -0.765, 14.99], [3.501, 4.134, 22.339], [11.418, 2.388, 21.226], [0.747, 5.759, 15.271], [8.755, 4.14, 22.326], [4.799, 5.887, 22.712], [6.164, 5.889, 21.236], [1.723, 2.324, 17.186], [4.798, 9.387, 22.717], [5.818, 2.49, 18.922], [4.744, 6.106, 14.886], [3.154, 2.596, 18.623], [10.001, 0.639, 20.744], [8.364, 5.524, 15.873], [2.033, 4.137, 20.943], [6.162, 9.388, 21.238], [4.448, 4.156, 18.608], [6.403, 2.958, 14.948], [3.289, 9.182, 18.518], [3.337, 5.891, 18.66], [4.747, 7.642, 20.756], [4.589, 8.887, 14.923], [11.172, 5.928, 18.966], [3.7, 2.428, 14.991], [2.965, 0.643, 16.813], [7.276, 7.64, 20.942], [6.165, 2.388, 21.236], [4.832, 4.069, 15.057], [10.893, 2.363, 19.017], [7.278, 0.637, 20.949], [0.834, 2.407, 15.302], [11.42, 5.889, 21.224], [1.835, 9.392, 17.116], [10.051, 5.892, 22.694], [7.608, 9.386, 22.76], [8.753, 7.64, 22.328], [10.004, 4.141, 20.741], [1.744, 5.828, 17.011], [2.354, 2.389, 22.762], [10.05, 9.391, 22.704], [4.75, 0.635, 20.755], [8.078, 1.062, 18.035], [4.466, 7.58, 18.688], [10.998, 7.756, 16.958], [8.756, 0.638, 22.332], [11.416, 9.391, 21.229], [4.798, 2.384, 22.712], [7.065, 2.433, 16.937], [9.818, 0.512, 18.709], [7.278, 4.14, 20.942], [7.609, 2.392, 22.757], [2.357, 5.886, 22.757], [5.903, 5.908, 19.12], [10.049, 2.39, 22.697], [9.774, 7.712, 18.622], [4.75, 4.135, 20.755], [10.676, 0.519, 14.51], [2.032, 0.64, 20.947], [7.61, 5.89, 22.755], [5.837, 9.314, 19.053], [4.474, 0.678, 18.489], [6.048, 0.673, 16.381], [8.662, 2.157, 15.686], [8.096, 3.902, 17.901], [9.678, 8.446, 11.528], [7.178, 9.533, 17.365], [0.272, 10.255, 9.983], [9.576, 7.253, 15.188], [1.794, 1.164, 11.159], [9.659, 3.998, 15.166], [8.981, 9.962, 14.77], [10.946, 0.526, 17.031], [2.076, 3.4, 13.877], [7.335, 1.018, 14.232], [5.638, 7.467, 16.937], [8.339, 7.704, 17.01], [3.003, 4.278, 16.541], [3.701, 0.304, 14.367], [1.898, 1.418, 13.249], [3.954, 4.026, 13.058]]}, "notes_on_the_results": {"known_limit": "Where our DFT code holds a lanthanide's 4f shell in the core, it uses pslibrary's PAW files with an added f projector. That projector was set by agreement with VASP, so a repeat in VASP isn't wholly independent. "}, "run_times": ["melt and quench of 2 cells with the learned potential PET-MAD, 64 runs (164 atoms): 2,358 to 5,002 s each on 4 vCPUs (AMD EPYC, Intel Xeon).", "r²SCAN relaxation in our DFT code, 128 runs (164 atoms): 153 to 1,364 s each on 16 vCPUs (AMD EPYC, Intel Xeon).", "HSE06 single point in our DFT code, 4 runs (164 atoms): 832 to 1,126 s each on 16 vCPUs (AMD EPYC, Intel Xeon)."]}